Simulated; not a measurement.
{"formula": "Pt5InSi", "space_group": "P4/mmm", "property": "surface energy and work function", "of": {"face": "(1 0 0)", "termination": "half a plane of Pt2In, with Pt3Si at 1.98 Å beneath it as cut"}, "method": {"name": "r²SCAN on a slab", "program": "dft", "known_error": "In our r²SCAN tests, work functions were 0.2 eV too low on average and up to 0.7 (37 faces of 16 crystals), and five elements' mean surface energies within 21% of measurement; compounds' are untested."}, "notes": ["The surface stress is rough: in our test on one face of a metal, it went from 0.8 to 1.9 N/m with the mesh and the thickness.", "The cut leaves half of one plane on each side, and a face that ends in a whole plane can have very different values.", "The cut breaks 21.4 Pt–In (2.80 to 2.89 Å), 21.4 Pt–Pt (2.80 to 2.89 Å) and 7.1 Pt–Si (2.45 Å) bonds per nm², for the two new faces together.", "The slab is bare and stoichiometric. A learned potential (PET-OMat) chose its cut and starting positions, from which r²SCAN relaxed it. A reconstruction may have been missed, and no other thickness was tried.", "The values leave out spin–orbit coupling."], "structure": {"cell": {"a": 3.96, "c": 7.093}, "sites": [["Pt", "1a", 0, 0, 0], ["Pt", "4i", 0, 0.5, 0.2969], ["In", "1c", 0.5, 0.5, 0], ["Si", "1b", 0, 0, 0.5]], "relaxed_in": "r²SCAN", "starting_structure": "a calculated one from the Materials Project", "slab": {"atoms": 56, "thickness_A": 15.8, "surface_cell": {"a": 7.92, "b": 8.12, "gamma": 60.8}}}, "values": {"surface_energy_J_per_m2": 1.94, "work_function_eV": 4.67, "tensile_surface_stress_averaged_over_directions_N_per_m": 1.9, "outer_atoms_move_out_from_slab_middle_A": {"Pt": -0.22, "In": -0.08}}, "ground_state": {"method": "r²SCAN", "program": "dft", "energy_above_hull_meV_per_atom": 0, "magnetic_order": "none"}, "notes_on_the_results": {"notes": ["Another cut of this face gives 1.88 J/m², as the mean of its two sides."]}, "run_times": {"this_property": ["The learned potential PET-OMat, first guess at the structure, which DFT may not use (7 atoms): 11 s on 4 vCPUs (AMD EPYC).", "The learned potential PET-OMat, screening and relaxations of candidate slabs, 3 runs (at most 112 atoms): from 30 s (1 face) to 2.6 min (13 faces) on 16 vCPUs (AMD EPYC), summing to 3.8 min.", "r²SCAN relaxation in a fixed cell, 4 runs (cell with vacuum, 4 steps): from 15 s (14 atoms, 100 k-points) to 82 s (56 atoms, 25 k-points) on 16 vCPUs (AMD EPYC), summing to 3.0 min.", "r²SCAN single point, 4 runs: from 16 s (14 atoms, 833 k-points) to 1.9 min (56 atoms, 49 k-points, cell with vacuum) on 16 vCPUs (AMD EPYC), summing to 3.7 min.", "r²SCAN single point, 4 runs: from 28 s (7 atoms, 1,960 k-points) to 63 s (7 atoms, 1,800 k-points) on 4 vCPUs (AMD EPYC), summing to 3.1 min.", "Together these used 3.0 vCPU-hours.", "These runs were for 4 cuts of its faces together."]}}